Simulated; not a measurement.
{"formula": "GdAuSn", "space_group": "P6_3mc", "property": "surface energy and work function", "of": {"face": "(0 0 0 1)", "terminations": ["Gd, with Au at 1.32 Å beneath it as cut", "Sn, with Au at 0.75 Å beneath it as cut"]}, "method": {"name": "r²SCAN on a slab", "program": "dft", "known_error": "In our r²SCAN tests on four faces of Fe and Ni, work functions were 0.25 to 1.0 eV too low, and Fe's mean surface energy matched measurement; other magnets' are untested."}, "notes": ["The slab was started in the crystal's magnetic order, and no other was tried at the face.", "The surface stress is rough: in our test on one face of a metal, it went from 0.8 to 1.9 N/m with the mesh and the thickness.", "The moments are sizes, for each element's outermost atoms, however deep those lie. Each is within a sphere whose radius is about 0.4 of its atom's shortest bond, so a change in that bond at the face changes the value by that alone.", "The cut breaks 15.7 Gd–Au (3.64 to 3.65 Å), 15.7 Gd–Sn (3.19 to 3.20 Å), 5.2 Au–Sn (3.00 Å) and 5.2 Gd–Gd (3.75 Å) bonds per nm², for the two new faces together.", "The slab's two sides differ, so its energy and stress are their means, and any pair of numbers is in the order of the terminations.", "The slab is bare and stoichiometric. A learned potential (PET-OMat, with Tb for Gd) chose its cut and starting positions, from which r²SCAN relaxed it, with its middle held. A reconstruction may have been missed, and no other thickness was tried.", "The values leave out spin–orbit coupling.", "The remaining notes are on the crystal's structure and ground state.", "A real form can lie above another if it is made at high pressure or temperature. DFT can also misrank two forms, as r²SCAN puts rutile above anatase, and hcp Co above bcc.", "r²SCAN can choose the wrong magnetic order in a metal."], "caution": "The crystal's structure or ground state is in some doubt; see the notes after the results.", "values": {"mean_surface_energy_J_per_m2": 1.26, "work_function_eV": [2.24, 4.39], "mean_tensile_surface_stress_averaged_over_directions_N_per_m": 0.2, "outer_atoms_move_out_from_slab_middle_A": [{"Gd": -0.08}, {"Sn": -0.18}], "moment_within_spheres_of_topmost_atoms_μB": [{"Gd": 7.13}, {"Gd": 7.12}], "their_moment_within_spheres_in_the_crystal_μB": [{"Gd": 7.11}, {"Gd": 7.11}]}, "structure": {"cell": {"a": 4.7, "c": 7.505}, "sites": [["Gd", "2a", 0, 0, 0], ["Au", "2b", "1/3", "2/3", 0.1755], ["Sn", "2b", "1/3", "2/3", 0.7754]], "relaxed_in": "r²SCAN", "starting_structure": "a calculated one from the Materials Project", "slab": {"atoms": 24, "thickness_A": 15.0, "surface_cell": {"a": 4.7, "b": 8.15, "gamma": 90.0}}}, "ground_state": {"method": "r²SCAN", "program": "dft", "energy_above_hull_meV_per_atom": 33, "magnetic_order": "antiferromagnetic"}, "notes_on_the_results": {"notes": ["Another cut of this face gives 1.23 J/m², as the mean of its two sides.", "The remaining notes are on the crystal's structure and ground state.", "The crystal lies 33 meV per atom above another structure of this formula, one from the Materials Project in space group F-43m.", "A non-collinear magnetic order, of which none was calculated, is likely to be lower."]}, "run_times": {"this_property": ["The learned potential PET-OMat, first guess at the structure, which DFT may not use (12 atoms): 9 s on 4 vCPUs (Intel Xeon).", "The learned potential PET-OMat, screening and relaxations of candidate slabs, 3 runs (at most 96 atoms): from 42 s (1 face) to 2.7 min (12 faces) on 16 vCPUs (Intel Xeon), summing to 4.2 min.", "r²SCAN relaxation in a fixed cell, 6 runs (spin-polarised, cell with vacuum): from 2.4 min (24 atoms, 40 k-points, 6 steps) to 9.6 min (48 atoms, 16 k-points, 6 steps) on 16 vCPUs (Intel Xeon), summing to 31 min.", "r²SCAN single point, 10 runs (spin-polarised): from 60 s (12 atoms, 756 k-points) to 8.2 min (48 atoms, 30 k-points, cell with vacuum) on 16 vCPUs, summing to 31 min.", "Together these used 18 vCPU-hours.", "These runs were for 6 cuts of its faces together."]}}